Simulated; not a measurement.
{"formula": "Rb4Mn3Cl10", "space_group": "I4/mmm", "property": "band gap", "method": {"name": "HSE06, without phonons or spin–orbit coupling", "program": "dft"}, "notes": ["Whether the gap is direct is judged in the zone of the magnetic cell, which is twice as large as the crystal's primitive cell and folds its bands.", "Excitations within a partly filled d shell can absorb light far below this gap.", "The remaining notes are on the crystal's structure and ground state.", "r²SCAN+U+rVV10 can choose the wrong magnetic order, or give one to a crystal that really has none."], "values": {"band_gap_eV": 5.42, "gap_type": "indirect", "least_direct_gap_eV": 5.57, "sizes_of_the_largest_moments_within_atomic_spheres_μB": {"Mn": 4.46}}, "structure": {"cell": {"a": 5.033, "c": 36.095}, "sites": [["Rb", "4e", 0, 0, 0.2996], ["Rb", "4e", 0, 0, 0.4318], ["Mn", "2a", 0, 0, 0], ["Mn", "4e", 0, 0, 0.141], ["Cl", "4c", 0, 0.5, 0], ["Cl", "4e", 0, 0, 0.0698], ["Cl", "4e", 0, 0, 0.21], ["Cl", "8g", 0, 0.5, 0.1379]], "relaxed_in": "r²SCAN+U+rVV10 (U = 1.7 eV on Mn)", "starting_structure": "a calculated one from the Alexandria database"}, "ground_state": {"method": "r²SCAN+U+rVV10", "program": "dft", "energy_above_hull_meV_per_atom": 0, "band_gap_eV": 4.65, "magnetic_order": "antiferromagnetic"}, "notes_on_the_results": {"on_the_method": {"known_error": "We have no test on such salts of divalent manganese, and in our tests on ten ionic halides without moments, to which it gave 4 to 6 eV, HSE06 was 1.1 to 2.6 eV narrower than the measured band gap."}}, "run_times": {"this_property": ["HSE06 single point with band energies (34 atoms, 9 k-points, bands at 7 k-points, spin-polarised): 47 s on 32 vCPUs (AMD EPYC)."]}}